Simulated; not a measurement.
{"fragment": "TiI2", "formula": "TiI2", "face": "C54-TiSi₂(131)", "about": "Part of a network of reactions for the thermal atomic layer deposition of TiSi2 on itself. The slab was cut from the crystal at rev-vdW-DF2's lattice (a = 4.805, b = 8.267, c = 8.541 Å), and is 7.5 Å thick, with its lowest 50% of atoms held and Si and Ti outermost. In rev-vdW-DF2 its surface energy is 10% above that of the lowest face that was tried, (111), at chemical potentials midway between those of the film's equilibria with its two neighbouring solids. In rev-vdW-DF2's tests of this slab with Cl, CO and an adatom, a finer k-mesh than the energies' moved an energy of adsorption by up to 0.01 eV (0.8%), a wider cell (where the site was the same) by 0.008 eV (0.5%), and more held layers by 0.01 eV (0.7%), where the percentages are of those energies' mean size. By rev-vdW-DF2's static energies this ending would take up more Si even at the film's Si-poor limit, so a lone fragment here binds to a face that would probably be partly covered. The film is taken to be this form of the crystal, though it may grow in another, or be amorphous.", "method": "Plane-wave PAW DFT. rev-vdW-DF2 made the structures and vibrations, from starts that learned potentials proposed, and r²SCAN+rVV10, optB88-vdW and RPBE are single points on those structures. optB88-vdW is close kin to rev-vdW-DF2, so their agreement shows little, and RPBE has no dispersion, so it binds large fragments too weakly. A star marks what is adsorbed. Each fragment is alone in its cell on a clean face, where a film that grows is crowded and rough. Energies are electronic, with no zero-point energy unless they say so. The slab is Ti24Si48, with its lowest 36 atoms held, in a cell of 1.11 nm² by 22.5 Å, with a dipole correction. Its k-mesh is 2×2 shifted for structures and 3×3 shifted for energies, which are extrapolated from a Gaussian smearing of 0.2 eV. Each energy had a search for lower electronic states. rev-vdW-DF2's also tested for a magnet, and the other methods have spin only where it found one. Free molecules and solids were relaxed in rev-vdW-DF2 too, in cells and meshes of their own, and each method has one cutoff for them and the slab. Atoms count as bonded within 1.22 times the sum of their covalent radii plus 0.1 Å, and hollows of different stacking aren't told apart. Wavenumbers are with the slab held still, so by the reduced mass the stretch of a bond to one of its atoms is too low, by up to about half where that atom is much the lighter.", "search": "The learned potential PET-MAD relaxed 112 starts, which were made by docking it at random sites. It then tried 64 changes to the lowest. Another learned potential relaxed 144 more starts. DFT relaxed 2 of the proposed structures.", "known_errors": ["Against 9 binding energies of H, O and small molecules on Ru, Rh and Ir, derived from measurements, the mean absolute error was 0.33 eV (29% of the mean size) in rev-vdW-DF2, 0.49 (43%) in r²SCAN+rVV10, 0.33 (29%) in optB88-vdW and 0.29 (25%) in RPBE. In rev-vdW-DF2, all of them were too strong. RPBE's error is mostly that of NH₃ and two alkanes, which it binds too weakly or not at all. In rev-vdW-DF2, 7 differences between them of over 0.2 eV (0.61 on average) were 25% off, and 100% had the right sign. So rev-vdW-DF2 missed our pass mark (0.2 eV and 25%, with differences under 50% off and 85% right in sign). Trends between faces are barely tested. No measured case had a halogen, a precursor or a large ligand, or was on Mo or a compound.", "In all 26 whole reactions that were checked against tabulated enthalpies (of metal halides, carbonyls and RuO₄), all four methods put the way from the gaseous precursor to the film too far uphill, by a mean 1.6 to 1.9 eV a molecule (47% to 57% of the mean size). Their spread doesn't show this error, and how it's shared among the steps is unknown.", "A random 75 early fragments were searched again, about three times as hard and from another seed. In rev-vdW-DF2 that found a state over 0.1 eV lower (3% of a mean formation energy) in 6 of them, by at most 0.8 eV. The larger ones among them had had about 50 to 65 starts on PET-MAD, where later ones have 112."], "first_starts_that_became_something_else_on_PET-MAD": {"TiI* + I*": 1}, "formation_energy_eV": {"reaction": "Ti(solid) + 2 HI(g) → TiI2* + H2(g)", "rev-vdW-DF2": -5.22, "r²SCAN+rVV10": -5.56, "optB88-vdW": -5.36, "RPBE": -4.37, "range": "1.19 eV, 23% of their mean size (0.34 eV without RPBE)", "signs": "agree"}, "in_rev-vdW-DF2": {"bonded": "Ti to 3 Si and 2 Ti; I to 1 Ti (×2)", "bonds_to_the_slab_Å": {"Ti1–Si(s)": [2.53, 2.54, 2.72], "Ti1–Ti(s)": [2.99, 3.02], "I2–Ti(s)": [2.8], "I3–Ti(s)": [2.81]}, "own_bonds_Å": {"Ti1–I2": 2.72, "Ti1–I3": 2.72}, "bader_charge_e": 0.12, "bader_charges_e": {"Ti1": 1.22, "I2": -0.55, "I3": -0.56}, "work_function_eV": {"clean": 4.38, "with_it": 4.48}, "d_band_centre_of_the_bonded_atoms_when_clean_eV": 0.95, "largest_move_of_a_slab_atom_Å": 0.11, "wavenumbers_cm-1": "30 33 54 74 92 111 168 234 260", "poses_and_their_eV_above_it_on_the_structures_mesh": [["Ti to 3 Si and 2 Ti; I to 1 Ti (×2)", 0.0], ["Ti to 2 Si and 3 Ti; I to 1 Ti (×2)", 0.37]], "structure_Å": "Ti1 0.00 0.00 1.54; I2 2.21 0.96 2.80; I3 -1.33 -2.01 2.80; Si(s) 0.92 -1.08 -0.56; Si(s) -1.81 0.17 -0.49; Si(s) -0.19 2.05 0.05; Ti(s) -1.26 -2.28 0.01; Ti(s) 2.41 0.91 0.01"}, "run_times": ["a search for a fragment's poses with the learned potential PET-MAD (75 atoms): 412 s on 16 vCPUs (AMD EPYC).", "relaxations with a learned potential, and not DFT (75 atoms): 24 s on one shared H100.", "rev-vdW-DF2 relaxation of a slab, 3 runs (72 to 75 atoms): 31 to 125 s each on 16 vCPUs (AMD EPYC, Intel Xeon).", "rev-vdW-DF2 single point on a slab, with a search for lower electronic states, 3 runs (72 to 75 atoms): 17 to 203 s each on 16 vCPUs (AMD EPYC, Intel Xeon).", "r²SCAN+rVV10 single point on a slab, with a search for lower electronic states, 2 runs (72 to 75 atoms): 86 to 97 s each on 16 vCPUs (AMD EPYC).", "optB88-vdW single point on a slab, with a search for lower electronic states, 2 runs (72 to 75 atoms): 41 to 46 s each on 16 vCPUs (AMD EPYC).", "RPBE single point on a slab, with a search for lower electronic states, 2 runs (72 to 75 atoms): 38 to 66 s each on 16 vCPUs (Intel Xeon).", "rev-vdW-DF2 force constants of an adsorbate by finite differences in the DFT code (75 atoms): 505 s on 16 vCPUs (Intel Xeon)."]}